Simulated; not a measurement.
{"formula": "C6H7K2NO9S", "space_group": "P-1", "property": "Bader charges", "method": {"name": "r²SCAN+rVV10, with Bader's analysis of the density", "program": "our DFT code", "known_error": "In our tests on over 100 crystals, our DFT code's and VASP's mean charges of an element differed by 0.01 e in the median, and by about 0.3 e at most, in perchlorates, where our DFT code's match a calculation with all the electrons."}, "notes": ["Sites are numbered by element in the order of the structure's list, and are given only where an element's atoms differ by 0.05 e or more.", "A Bader charge is not an oxidation state: in a salt it's usually smaller, and in an alloy it also counts how the atoms share the space.", "Our own script averages the atoms' charges, and gives any maximum of the density on a bond between two like atoms of a non-metal or metalloid to those atoms.", "The remaining notes are on the crystal's structure and ground state.", "The gap in r²SCAN+rVV10 is typically 20 to 30% too narrow, by our tests."], "structure": {"cell": {"a": 6.906, "b": 7.328, "c": 12.307, "alpha": 105.8, "beta": 92.28, "gamma": 97.17}, "sites": [["K", "2i", 0.0765, 0.3024, 0.3629], ["K", "2i", 0.3074, 0.8145, 0.3608], ["C", "2i", 0.2332, 0.6599, 0.0278], ["C", "2i", 0.249, 0.7437, 0.9411], ["C", "2i", 0.2455, 0.4634, 0.0071], ["C", "2i", 0.2772, 0.6368, 0.8285], ["C", "2i", 0.2796, 0.3525, 0.8989], ["C", "2i", 0.2978, 0.4392, 0.8139], ["O", "2i", 0.0494, 0.3416, 0.5945], ["O", "2i", 0.0832, 0.0644, 0.6606], ["O", "2i", 0.2084, 0.4747, 0.1933], ["O", "2i", 0.2158, 0.198, 0.0719], ["O", "2i", 0.2842, 0.7119, 0.7464], ["O", "2i", 0.299, 0.1427, 0.5211], ["O", "2i", 0.3514, 0.3374, 0.7093], ["O", "2i", 0.3423, 0.6138, 0.5198], ["O", "2i", 0.3614, 0.0801, 0.2507], ["N", "2i", 0.2232, 0.3756, 0.0946], ["H", "2i", 0.2081, 0.7433, 0.1118], ["H", "2i", 0.2357, 0.894, 0.9556], ["H", "2i", 0.2948, 0.2026, 0.8834], ["H", "2i", 0.3227, 0.6257, 0.5999], ["H", "2i", 0.302, 0.1082, 0.1849], ["H", "2i", 0.4817, 0.6507, 0.519], ["H", "2i", 0.5022, 0.861, 0.7465], ["S", "2i", 0.1794, 0.2105, 0.6144]], "relaxed_in": "r²SCAN+rVV10", "starting_structure": "a measured one from the Crystallography Open Database"}, "values": {"mean_charges_e": {"K": 0.9, "C": 0.27, "O": -1.16, "N": 0.22, "H": 0.4, "S": 3.98}, "charges_of_unlike_sites_e": {"C1": -0.01, "C2": -0.03, "C3": 0.34, "C4": 0.87, "C5": 0.03, "C6": 0.43, "O1": -1.42, "O2": -1.41, "O3": -0.58, "O4": -0.56, "O5": -1.25, "O6": -1.42, "O7": -1.26, "O8": -1.25, "O9": -1.27, "H1": 0.09, "H2": 0.1, "H3": 0.13, "H4": 0.63, "H5": 0.61, "H6": 0.59, "H7": 0.62}, "mean_basin_volumes_Å3": {"K": 19.2, "C": 9.7, "O": 17.1, "N": 7.2, "H": 4.0, "S": 3.8}}, "ground_state": {"method": "r²SCAN+rVV10", "program": "our DFT code", "energy_above_hull_meV_per_atom": 279, "magnetic_order": "none"}, "notes_on_the_results": {"notes": ["The basins leave out 2% of the cell, where the density is under 0.001 electrons per bohr³."]}, "run_times": {"this_property": ["Our DFT code, r²SCAN+rVV10 single point with Bader charges (52 atoms, 72 k-points): 41 s on 16 vCPUs (AMD EPYC)."]}}